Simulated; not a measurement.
{"formula": "Mg2GaSbN4", "space_group": "Pmn2_1", "property": "point defect", "of": {"defect": "Si on Sb's site"}, "method": {"name": "HSE06 supercell at one k-point, with the atoms held where r²SCAN left them after a search in PBEsol, and corrected for its size", "program": "VASP 6.6.1, with our DFT code for the band gap and the permittivities, and pydefect 0.10.1 for the correction", "known_error": "Only two deep acceptors' levels were checked, which were 0.06 and 0.13 eV deeper than measured; it binds localised holes less deeply than our study in r²SCAN, by up to 2 eV in the widest gaps."}, "notes": ["Charges from +1 to −1 were calculated, in a supercell of 64 atoms whose images lie 10.3 Å apart. There, at one mean-value k-point, away from Γ, VASP relaxed nine defect structures with PBEsol, and then, with r²SCAN, the best at each charge that the defect held. A relaxation stops, often at its first step in the second functional, once it is predicted to gain under 4 meV more in the first or 8 meV in the second, and that gain is counted. One that runs out of steps may have up to 50 meV left. The size correction (after Kumagai and Oba) uses a static permittivity of 7.9 to 9.8 by axis.", "VASP then ran HSE06 on four of the defect's structures and on the perfect cell, with the atoms held. Those are the states that were stable in r²SCAN or might become so, and the hybrid hasn't tested any other charge. The valence-band top is the perfect cell's highest level, moved by r²SCAN's step from its k-point to the true top, and the gap of 2.6 eV is HSE06's by our DFT code. These values leave out spin–orbit coupling, which hardly changes the ground state's gap.", "Each charge's spin was chosen at a k-point that splits degenerate levels, and in PBEsol unless another came close there, so a higher one may be the true one. Only the nearest neighbours are listed, so longer bonds may be left out.", "The remaining notes are on the crystal's structure and ground state.", "The gap in r²SCAN is typically 20 to 30% too narrow, by our tests."], "caution": "Some of these results are doubtful; see the notes after them.", "structure": {"cell": {"a": 6.55, "b": 5.872, "c": 5.34}, "sites": [["Mg", "4b", 0.2497, 0.1658, 0], ["Ga", "2a", 0, 0.3377, 0.4949], ["Sb", "2a", 0, 0.6579, 0.9945], ["N", "2a", 0, 0.3436, 0.1298], ["N", "2a", 0, 0.6499, 0.6212], ["N", "4b", 0.2482, 0.1757, 0.6063]], "relaxed_in": "r²SCAN", "starting_structure": "a calculated one from the Alexandria database"}, "values": {"host_band_gap_eV": 2.64, "stable_charges": [1, 0, -1], "further_charges_may_be_stable": true, "transition_levels": [{"charges": "+1/0", "above_valence_band_eV": 0.14, "below_conduction_band_eV": 2.5}, {"charges": "0/-1", "above_valence_band_eV": 0.89, "below_conduction_band_eV": 1.76}]}, "ground_state": {"method": "r²SCAN", "program": "our DFT code", "energy_above_hull_meV_per_atom": 0, "magnetic_order": "none"}, "notes_on_the_results": {"notes": ["As the Fermi level rises through the gap, the defect's charge goes from +1 to 0, then −1. (+1/0) lies 0.14 eV above the valence-band top and 2.50 eV below the conduction-band bottom. (0/−1) lies 0.89 eV above the valence-band top and 1.76 eV below the conduction-band bottom.", "Counting from the valence-band top, the study from r²SCAN's energies, in the same gap, has (0/−1) at 1.15 eV. That study's energy at a charge of 0 isn't plain r²SCAN's, whose self-interaction tends to spread a carrier. The trapped hole's energy is taken from its orbital, as calculated in the same structure without that carrier.", "At a charge of −1, it has 4 N at 1.77 to 1.80 Å, where Sb had 4 N at 1.98 to 2.01 Å. At a charge of 0, with one unpaired electron and 59% of the atoms' spin on one N, it has 4 N at 1.74 to 1.81 Å, where Sb had 4 N at 1.98 to 2.01 Å. At a charge of +1, with two unpaired electrons and 48% of the atoms' spin on two N, it has 4 N at 1.78 Å, where Sb had 4 N at 1.98 to 2.01 Å.", "At a charge of +1, HSE06 leaves a force of 1.1 eV/Å, net of any in the perfect cell, on an atom, so that state might gain up to some tenths of an eV by relaxing. With self-interaction taken out, the study in r²SCAN traps a hole 1.15 eV from the valence-band top, at a charge of 0. Methods can differ by half an eV or more on such a carrier, even on one structure.", "No starting structure put a second hole into the first one's distortion, so a state with two may lie lower than any here, which would deepen its level or add one.", "In the study in r²SCAN, the last hole at a charge of +1 is bound hardly more deeply, if at all, than one that traps itself in the perfect crystal, which gains perhaps 0.15 eV with its self-interaction avoided. So it may belong or pass to the host, and that charge may not be stable. HSE06 often makes so wide a gap too narrow, by a few tenths of an eV or, in the widest, by over 2 eV, so levels may lie further from one edge or both than is given, and one just inside the true gap may be missed."]}, "run_times": {"this_property": ["Our DFT code, r²SCAN single point (16 atoms, 48 k-points): 5 s on 4 vCPUs (AMD EPYC 9R45).", "Our DFT code, HSE06 single point with band energies (16 atoms, 54 k-points, bands at 2 k-points): 60 s on 16 vCPUs (AMD EPYC).", "Our DFT code, r²SCAN single point with band energies (16 atoms, 108 k-points, bands at 4 k-points): 16 s on 4 vCPUs (AMD EPYC).", "Our DFT code, r²SCAN DFPT Γ-point phonons, permittivity and Born charges with their ground state (16 atoms, 72 k-points, 336-point k-mesh for the density and further k-points of its own for the field's response): 1.8 min on 16 vCPUs (AMD EPYC).", "pydefect, finite-size charge corrections, 16 runs: 2 s each on 4 vCPUs (Intel Xeon), summing to 32 s.", "Its runs, timed or not, include those on the perfect crystal, and the semilocal search for the defect's structures."]}}